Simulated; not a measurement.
{"formula": "ZnBe2S3", "space_group": "Fdd2", "property": "point defect", "of": {"defect": "Li on Zn's site"}, "method": {"name": "DD-RSH-CAM supercell at one k-point, with the atoms held where r²SCAN left them after a search in PBEsol, and corrected for its size", "program": "VASP 6.6.1, with our DFT code for the band gap and the permittivities, and pydefect 0.10.1 for the correction", "known_error": "Four deep acceptors' levels were 0.4 to 1.2 eV deeper than measured."}, "notes": ["Charges from +1 to −1 were calculated, in a supercell of 72 atoms whose images lie 10.0 Å apart. There, at one mean-value k-point, away from Γ, VASP relaxed ten defect structures with PBEsol, and then, with r²SCAN, the best at each charge that the defect held. A relaxation stops, often at its first step in the second functional, once it is predicted to gain under 4 meV more in the first or 8 meV in the second, and that gain is counted. One that runs out of steps may have up to 50 meV left. The size correction (after Kumagai and Oba) uses a static permittivity of 7.7 to 7.8 by axis.", "VASP then ran DD-RSH-CAM on four of the defect's structures and on the perfect cell, with the atoms held. Those are the states that were stable in r²SCAN or might become so, and the hybrid hasn't tested any other charge. The valence-band top is the perfect cell's highest level, moved by r²SCAN's step from its k-point to the true top, and the gap of 4.7 eV is DD-RSH-CAM's by our DFT code. DD-RSH-CAM's share of exact exchange falls from 100% at short range to 19% at long range, which is the inverse of the crystal's electronic permittivity, and is half way between at 0.4 Å.", "This Li has no valence electron left to give once the defect's charge is −1, so at +1 the further holes are on the host's atoms. Only the nearest neighbours are listed, so longer bonds may be left out.", "The remaining notes are on the crystal's structure and ground state.", "The gap in r²SCAN is typically 20 to 30% too narrow, by our tests."], "caution": "Some of these results are doubtful; see the notes after them.", "structure": {"cell": {"a": 7.148, "b": 21.424, "c": 10.031}, "sites": [["Zn", "16b", 0.0017, 0.1696, 0], ["Be", "8a", 0, 0, 0.0005], ["Be", "8a", 0, 0, 0.4999], ["Be", "16b", 0.0009, 0.1656, 0.4991], ["S", "16b", 0.0018, 0.2576, 0.1332], ["S", "16b", 0.0161, 0.4212, 0.6233], ["S", "16b", 0.0162, 0.0825, 0.6174]], "relaxed_in": "r²SCAN", "starting_structure": "a calculated one from the Alexandria database"}, "values": {"host_band_gap_eV": 4.69, "stable_charges": [1, -1], "further_charges_may_be_stable": true, "transition_levels": [{"charges": "+1/-1", "above_valence_band_eV": 0.65, "below_conduction_band_eV": 4.04}]}, "ground_state": {"method": "r²SCAN", "program": "our DFT code", "energy_above_hull_meV_per_atom": 19, "magnetic_order": "none"}, "notes_on_the_results": {"notes": ["As the Fermi level rises through the gap, the defect's charge goes from +1 to −1. (+1/−1) lies 0.65 eV above the valence-band top and 4.04 eV below the conduction-band bottom. It takes more than one electron at once, but there the charge 0 lies 0.01 eV higher, so near that a negative U isn't shown.", "Counting from the valence-band top, the study from r²SCAN's energies, in HSE06's gap of 4.1 eV, has (0/−1) at 0.57 eV. That puts (0/−1) 3.53 eV below HSE06's conduction-band bottom. That study's energy at a charge of 0 isn't plain r²SCAN's, whose self-interaction tends to spread a carrier. The trapped hole's energy is taken from its orbital, as calculated in the same structure without that carrier.", "At a charge of −1, it has 4 S at 2.33 Å, where Zn had 4 S at 2.31 Å. At a charge of +1, it has 4 S at 2.22 to 2.37 Å, where Zn had 4 S at 2.31 Å, and lies 0.5 Å off the site, and one S atom has moved 1.0 Å off its site, and two S have formed a bond of 2.14 Å.", "At a charge of +1, DD-RSH-CAM leaves a force of 0.8 eV/Å, net of any in the perfect cell, on an atom, so that state might gain up to some tenths of an eV by relaxing. With self-interaction taken out, the study in r²SCAN traps a hole 0.57 eV from the valence-band top, at a charge of 0. Methods can differ by half an eV or more on such a carrier, even on one structure.", "No starting structure put a second hole into the first one's distortion, so a state with two may lie lower than any here, which would deepen its level or add one."]}, "run_times": {"this_property": ["Our DFT code, r²SCAN DFPT permittivity and Born charges with their ground state (24 atoms, 32 k-points, further k-points of its own for the field's response): 39 s on 16 vCPUs (AMD EPYC).", "Our DFT code, RPA@r²SCAN dielectric matrix at one q-point with its ground state (24 atoms, 3 k-points, 1,602 empty bands, 150 eV screening cutoff): 73 s on 16 vCPUs (AMD EPYC).", "Our DFT code, DD-RSH-CAM single point (24 atoms, 15 k-points): 73 s on 16 vCPUs (Intel Xeon).", "Our DFT code, DD-RSH-CAM's screened stand-in single point with band energies (24 atoms, 15 k-points, bands at 1 k-point): 3.5 min on 16 vCPUs (Intel Xeon).", "Our DFT code, r²SCAN single point (24 atoms, 32 k-points): 13 s on 4 vCPUs (Intel Xeon).", "Our DFT code, HSE06 single point with band energies (24 atoms, 15 k-points, bands at 1 k-point): 45 s on 16 vCPUs (AMD EPYC).", "Our DFT code, r²SCAN single point with band energies (24 atoms, 63 k-points, bands at 4 k-points): 18 s on 4 vCPUs (Intel Xeon).", "Our DFT code, r²SCAN DFPT Γ-point phonons, permittivity and Born charges with their ground state (24 atoms, 32 k-points, further k-points of its own for the field's response): 78 s on 16 vCPUs (AMD EPYC).", "pydefect, finite-size charge corrections, 18 runs: 2 to 6 s each on 4 vCPUs (AMD EPYC), summing to 64 s.", "Its runs, timed or not, include those on the perfect crystal, and the semilocal search for the defect's structures."]}}